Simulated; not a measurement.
{"series": "Si–H–Si → Si–Si + H on a nearby anion, in a cell of charge +1, at the vacancy that O153 leaves in a stack of SiO₂ on Si(001) (model 3), and in stacks of the same bonding, by the channel's share of Ge", "what_changes": "the channel's share of Ge", "about": "These values are gathered from the members' own records, and the series may have further members that aren't given here. A pair of members is compared in the methods that have both. The methods disagree on it if two put it in opposite orders, each by more than any stated margin, and it's otherwise too close to tell if one is within that margin. Signs are counted likewise. A percentage is null where the mean size is within the margin. Agreement between methods doesn't show that they're right.", "quantities": [{"quantity": "the barrier from the start, in eV", "methods_and_checks": [{"for": ["0%: a vacancy of O, with Si"], "about": "Plane-wave PAW DFT, with waves that fade out about a cutoff of 510 eV and end at 561, the one k-point (¼, ¼, ¼) and 0.01 eV of Gaussian smearing. A learned potential proposed each route, and r²SCAN and HSE06 each relaxed its ends and its elastic band, unless a member's note says otherwise. The other hybrids are single points on HSE06's path, and the other functionals on r²SCAN's. Each member has its own lowest route, so the partner atoms can differ, as well as what the series changes. A route has a start and an end. Each is this route's own local minimum, with the reactants or the products side by side, and their lowest form can lie well under it. Against 10 measured activation energies of H₂'s reaction with dangling bonds and of the H's loss, with zero-point terms, HSE06 was 0.35 eV off on average (16% of their size). That missed our marks, but beat predicting no change between like cases. The others' mean misses were: HISS 0.36 eV (17%), r²SCAN 0.39 eV (18%). At the Si and Ge of a channel, its barriers counted from H₂ in the gas were on average 0.33 eV too low (21%), and its energies to free an H atom 0.48 eV too high (18%). Some of the measured barriers count from H₂ dissolved in the oxide, which could move that first error by 0.1 eV (6%) either way. Those are all in Si, SiGe, SiC or SiO₂, and no other material's, passivant's or step's energy was checked. On SiO₂ on Si(001) (model 3): The disorder of so small a cell leaves a built-in field of about 0.5 V/nm in the film, in HSE06, which shifts its levels with depth."}, {"for": ["25%: a vacancy of O, with Si₀.₇₅Ge₀.₂₅"], "about": "Plane-wave PAW DFT, with waves that fade out about a cutoff of 510 eV and end at 561, the one k-point (¼, ¼, ¼) and 0.01 eV of Gaussian smearing. A learned potential proposed each route, and r²SCAN and HSE06 each relaxed its ends and its elastic band, unless a member's note says otherwise. The other hybrids are single points on HSE06's path, and the other functionals on r²SCAN's. Each member has its own lowest route, so the partner atoms can differ, as well as what the series changes. A route has a start and an end. Each is this route's own local minimum, with the reactants or the products side by side, and their lowest form can lie well under it. Against 10 measured activation energies of H₂'s reaction with dangling bonds and of the H's loss, with zero-point terms, HSE06 was 0.35 eV off on average (16% of their size). That missed our marks, but beat predicting no change between like cases. The others' mean misses were: HISS 0.36 eV (17%), r²SCAN 0.39 eV (18%). At the Si and Ge of a channel, its barriers counted from H₂ in the gas were on average 0.33 eV too low (21%), and its energies to free an H atom 0.48 eV too high (18%). Some of the measured barriers count from H₂ dissolved in the oxide, which could move that first error by 0.1 eV (6%) either way. Those are all in Si, SiGe, SiC or SiO₂, and no other material's, passivant's or step's energy was checked. On SiO₂ on strained Si₀.₇₅Ge₀.₂₅(001): The disorder of so small a cell leaves a built-in field of about 0.5 V/nm in the film, in HSE06, which shifts its levels with depth. The alloy's order has two planes of pure Si and two of half Ge in turn, which a trend with depth will follow. The three planes beside interface 2 have no Ge."}, {"for": ["50%: a vacancy of O, with Si₀.₅Ge₀.₅"], "about": "Plane-wave PAW DFT, with waves that fade out about a cutoff of 510 eV and end at 561, the one k-point (¼, ¼, ¼) and 0.01 eV of Gaussian smearing. A learned potential proposed each route, and r²SCAN and HSE06 each relaxed its ends and its elastic band, unless a member's note says otherwise. The other hybrids are single points on HSE06's path, and the other functionals on r²SCAN's. Each member has its own lowest route, so the partner atoms can differ, as well as what the series changes. A route has a start and an end. Each is this route's own local minimum, with the reactants or the products side by side, and their lowest form can lie well under it. Against 10 measured activation energies of H₂'s reaction with dangling bonds and of the H's loss, with zero-point terms, HSE06 was 0.35 eV off on average (16% of their size). That missed our marks, but beat predicting no change between like cases. The others' mean misses were: HISS 0.36 eV (17%), r²SCAN 0.39 eV (18%). At the Si and Ge of a channel, its barriers counted from H₂ in the gas were on average 0.33 eV too low (21%), and its energies to free an H atom 0.48 eV too high (18%). Some of the measured barriers count from H₂ dissolved in the oxide, which could move that first error by 0.1 eV (6%) either way. Those are all in Si, SiGe, SiC or SiO₂, and no other material's, passivant's or step's energy was checked. On SiO₂ on strained Si₀.₅Ge₀.₅(001): The disorder of so small a cell leaves a built-in field of about 0.5 V/nm in the film, in HSE06, which shifts its levels with depth."}], "members": [{"member": "0%: a vacancy of O, with Si", "HSE06": 2.49, "HISS": 2.76, "r²SCAN": 2.49}, {"member": "25%: a vacancy of O, with Si₀.₇₅Ge₀.₂₅", "note": "In r²SCAN another route's end, with the products placed otherwise, lies 0.29 eV under this one's, so the barrier from there is that much higher.", "HSE06": 2.46, "HISS": 2.76, "r²SCAN": 2.46}, {"member": "50%: a vacancy of O, with Si₀.₅Ge₀.₅", "note": "In r²SCAN another route's end, with the products placed otherwise, lies 0.30 eV under this one's, so the barrier from there is that much higher.", "HSE06": 2.46, "HISS": 2.76, "r²SCAN": 2.47}], "agreement": {"margin": 0.05, "all methods": {"on_each_member's_sign": {"agree": 3, "disagree": 0}, "on_each_pair's_order": {"agree": 0, "disagree": 0, "too_close_to_tell": 3}}, "HISS against HSE06": {"on_each_member's_sign": {"agree": 3, "disagree": 0}, "on_each_pair's_order": {"agree": 0, "disagree": 0, "too_close_to_tell": 3}, "mean_difference": 0.29, "mean_absolute_difference_as_percent_of_the_mean_size": 11.7, "mean_absolute_difference_in_changes_between_members_as_percent_of_their_mean_size": null}, "r²SCAN against HSE06": {"on_each_member's_sign": {"agree": 3, "disagree": 0}, "on_each_pair's_order": {"agree": 0, "disagree": 0, "too_close_to_tell": 3}, "mean_difference": 0.00333, "mean_absolute_difference_as_percent_of_the_mean_size": 0.1, "mean_absolute_difference_in_changes_between_members_as_percent_of_their_mean_size": null}}}, {"quantity": "the reverse barrier, in eV", "methods_and_checks": [{"for": ["0%: a vacancy of O, with Si"], "about": "Plane-wave PAW DFT, with waves that fade out about a cutoff of 510 eV and end at 561, the one k-point (¼, ¼, ¼) and 0.01 eV of Gaussian smearing. A learned potential proposed each route, and r²SCAN and HSE06 each relaxed its ends and its elastic band, unless a member's note says otherwise. The other hybrids are single points on HSE06's path, and the other functionals on r²SCAN's. Each member has its own lowest route, so the partner atoms can differ, as well as what the series changes. A route has a start and an end. Each is this route's own local minimum, with the reactants or the products side by side, and their lowest form can lie well under it. Against 10 measured activation energies of H₂'s reaction with dangling bonds and of the H's loss, with zero-point terms, HSE06 was 0.35 eV off on average (16% of their size). That missed our marks, but beat predicting no change between like cases. The others' mean misses were: HISS 0.36 eV (17%), r²SCAN 0.39 eV (18%). At the Si and Ge of a channel, its barriers counted from H₂ in the gas were on average 0.33 eV too low (21%), and its energies to free an H atom 0.48 eV too high (18%). Some of the measured barriers count from H₂ dissolved in the oxide, which could move that first error by 0.1 eV (6%) either way. Those are all in Si, SiGe, SiC or SiO₂, and no other material's, passivant's or step's energy was checked. On SiO₂ on Si(001) (model 3): The disorder of so small a cell leaves a built-in field of about 0.5 V/nm in the film, in HSE06, which shifts its levels with depth."}, {"for": ["25%: a vacancy of O, with Si₀.₇₅Ge₀.₂₅"], "about": "Plane-wave PAW DFT, with waves that fade out about a cutoff of 510 eV and end at 561, the one k-point (¼, ¼, ¼) and 0.01 eV of Gaussian smearing. A learned potential proposed each route, and r²SCAN and HSE06 each relaxed its ends and its elastic band, unless a member's note says otherwise. The other hybrids are single points on HSE06's path, and the other functionals on r²SCAN's. Each member has its own lowest route, so the partner atoms can differ, as well as what the series changes. A route has a start and an end. Each is this route's own local minimum, with the reactants or the products side by side, and their lowest form can lie well under it. Against 10 measured activation energies of H₂'s reaction with dangling bonds and of the H's loss, with zero-point terms, HSE06 was 0.35 eV off on average (16% of their size). That missed our marks, but beat predicting no change between like cases. The others' mean misses were: HISS 0.36 eV (17%), r²SCAN 0.39 eV (18%). At the Si and Ge of a channel, its barriers counted from H₂ in the gas were on average 0.33 eV too low (21%), and its energies to free an H atom 0.48 eV too high (18%). Some of the measured barriers count from H₂ dissolved in the oxide, which could move that first error by 0.1 eV (6%) either way. Those are all in Si, SiGe, SiC or SiO₂, and no other material's, passivant's or step's energy was checked. On SiO₂ on strained Si₀.₇₅Ge₀.₂₅(001): The disorder of so small a cell leaves a built-in field of about 0.5 V/nm in the film, in HSE06, which shifts its levels with depth. The alloy's order has two planes of pure Si and two of half Ge in turn, which a trend with depth will follow. The three planes beside interface 2 have no Ge."}, {"for": ["50%: a vacancy of O, with Si₀.₅Ge₀.₅"], "about": "Plane-wave PAW DFT, with waves that fade out about a cutoff of 510 eV and end at 561, the one k-point (¼, ¼, ¼) and 0.01 eV of Gaussian smearing. A learned potential proposed each route, and r²SCAN and HSE06 each relaxed its ends and its elastic band, unless a member's note says otherwise. The other hybrids are single points on HSE06's path, and the other functionals on r²SCAN's. Each member has its own lowest route, so the partner atoms can differ, as well as what the series changes. A route has a start and an end. Each is this route's own local minimum, with the reactants or the products side by side, and their lowest form can lie well under it. Against 10 measured activation energies of H₂'s reaction with dangling bonds and of the H's loss, with zero-point terms, HSE06 was 0.35 eV off on average (16% of their size). That missed our marks, but beat predicting no change between like cases. The others' mean misses were: HISS 0.36 eV (17%), r²SCAN 0.39 eV (18%). At the Si and Ge of a channel, its barriers counted from H₂ in the gas were on average 0.33 eV too low (21%), and its energies to free an H atom 0.48 eV too high (18%). Some of the measured barriers count from H₂ dissolved in the oxide, which could move that first error by 0.1 eV (6%) either way. Those are all in Si, SiGe, SiC or SiO₂, and no other material's, passivant's or step's energy was checked. On SiO₂ on strained Si₀.₅Ge₀.₅(001): The disorder of so small a cell leaves a built-in field of about 0.5 V/nm in the film, in HSE06, which shifts its levels with depth."}], "members": [{"member": "0%: a vacancy of O, with Si", "HSE06": 1.82, "HISS": 1.88, "r²SCAN": 1.76}, {"member": "25%: a vacancy of O, with Si₀.₇₅Ge₀.₂₅", "note": "In r²SCAN another route's end, with the products placed otherwise, lies 0.29 eV under this one's, so the barrier from there is that much higher.", "HSE06": 1.51, "HISS": 1.59, "r²SCAN": 1.42}, {"member": "50%: a vacancy of O, with Si₀.₅Ge₀.₅", "note": "In r²SCAN another route's end, with the products placed otherwise, lies 0.30 eV under this one's, so the barrier from there is that much higher.", "HSE06": 1.52, "HISS": 1.59, "r²SCAN": 1.43}], "agreement": {"margin": 0.05, "all methods": {"on_each_member's_sign": {"agree": 3, "disagree": 0}, "on_each_pair's_order": {"agree": 2, "disagree": 0, "too_close_to_tell": 1}}, "HISS against HSE06": {"on_each_member's_sign": {"agree": 3, "disagree": 0}, "on_each_pair's_order": {"agree": 2, "disagree": 0, "too_close_to_tell": 1}, "mean_difference": 0.07, "mean_absolute_difference_as_percent_of_the_mean_size": 4.3, "mean_absolute_difference_in_changes_between_members_as_percent_of_their_mean_size": 6.5}, "r²SCAN against HSE06": {"on_each_member's_sign": {"agree": 3, "disagree": 0}, "on_each_pair's_order": {"agree": 2, "disagree": 0, "too_close_to_tell": 1}, "mean_difference": -0.08, "mean_absolute_difference_as_percent_of_the_mean_size": 4.9, "mean_absolute_difference_in_changes_between_members_as_percent_of_their_mean_size": 9.7}}}, {"quantity": "the reaction energy, in eV", "methods_and_checks": [{"for": ["0%: a vacancy of O, with Si"], "about": "Plane-wave PAW DFT, with waves that fade out about a cutoff of 510 eV and end at 561, the one k-point (¼, ¼, ¼) and 0.01 eV of Gaussian smearing. A learned potential proposed each route, and r²SCAN and HSE06 each relaxed its ends and its elastic band, unless a member's note says otherwise. The other hybrids are single points on HSE06's path, and the other functionals on r²SCAN's. Each member has its own lowest route, so the partner atoms can differ, as well as what the series changes. A route has a start and an end. Each is this route's own local minimum, with the reactants or the products side by side, and their lowest form can lie well under it. Against 10 measured activation energies of H₂'s reaction with dangling bonds and of the H's loss, with zero-point terms, HSE06 was 0.35 eV off on average (16% of their size). That missed our marks, but beat predicting no change between like cases. The others' mean misses were: HISS 0.36 eV (17%), r²SCAN 0.39 eV (18%). At the Si and Ge of a channel, its barriers counted from H₂ in the gas were on average 0.33 eV too low (21%), and its energies to free an H atom 0.48 eV too high (18%). Some of the measured barriers count from H₂ dissolved in the oxide, which could move that first error by 0.1 eV (6%) either way. Those are all in Si, SiGe, SiC or SiO₂, and no other material's, passivant's or step's energy was checked. On SiO₂ on Si(001) (model 3): The disorder of so small a cell leaves a built-in field of about 0.5 V/nm in the film, in HSE06, which shifts its levels with depth."}, {"for": ["25%: a vacancy of O, with Si₀.₇₅Ge₀.₂₅"], "about": "Plane-wave PAW DFT, with waves that fade out about a cutoff of 510 eV and end at 561, the one k-point (¼, ¼, ¼) and 0.01 eV of Gaussian smearing. A learned potential proposed each route, and r²SCAN and HSE06 each relaxed its ends and its elastic band, unless a member's note says otherwise. The other hybrids are single points on HSE06's path, and the other functionals on r²SCAN's. Each member has its own lowest route, so the partner atoms can differ, as well as what the series changes. A route has a start and an end. Each is this route's own local minimum, with the reactants or the products side by side, and their lowest form can lie well under it. Against 10 measured activation energies of H₂'s reaction with dangling bonds and of the H's loss, with zero-point terms, HSE06 was 0.35 eV off on average (16% of their size). That missed our marks, but beat predicting no change between like cases. The others' mean misses were: HISS 0.36 eV (17%), r²SCAN 0.39 eV (18%). At the Si and Ge of a channel, its barriers counted from H₂ in the gas were on average 0.33 eV too low (21%), and its energies to free an H atom 0.48 eV too high (18%). Some of the measured barriers count from H₂ dissolved in the oxide, which could move that first error by 0.1 eV (6%) either way. Those are all in Si, SiGe, SiC or SiO₂, and no other material's, passivant's or step's energy was checked. On SiO₂ on strained Si₀.₇₅Ge₀.₂₅(001): The disorder of so small a cell leaves a built-in field of about 0.5 V/nm in the film, in HSE06, which shifts its levels with depth. The alloy's order has two planes of pure Si and two of half Ge in turn, which a trend with depth will follow. The three planes beside interface 2 have no Ge."}, {"for": ["50%: a vacancy of O, with Si₀.₅Ge₀.₅"], "about": "Plane-wave PAW DFT, with waves that fade out about a cutoff of 510 eV and end at 561, the one k-point (¼, ¼, ¼) and 0.01 eV of Gaussian smearing. A learned potential proposed each route, and r²SCAN and HSE06 each relaxed its ends and its elastic band, unless a member's note says otherwise. The other hybrids are single points on HSE06's path, and the other functionals on r²SCAN's. Each member has its own lowest route, so the partner atoms can differ, as well as what the series changes. A route has a start and an end. Each is this route's own local minimum, with the reactants or the products side by side, and their lowest form can lie well under it. Against 10 measured activation energies of H₂'s reaction with dangling bonds and of the H's loss, with zero-point terms, HSE06 was 0.35 eV off on average (16% of their size). That missed our marks, but beat predicting no change between like cases. The others' mean misses were: HISS 0.36 eV (17%), r²SCAN 0.39 eV (18%). At the Si and Ge of a channel, its barriers counted from H₂ in the gas were on average 0.33 eV too low (21%), and its energies to free an H atom 0.48 eV too high (18%). Some of the measured barriers count from H₂ dissolved in the oxide, which could move that first error by 0.1 eV (6%) either way. Those are all in Si, SiGe, SiC or SiO₂, and no other material's, passivant's or step's energy was checked. On SiO₂ on strained Si₀.₅Ge₀.₅(001): The disorder of so small a cell leaves a built-in field of about 0.5 V/nm in the film, in HSE06, which shifts its levels with depth."}], "members": [{"member": "0%: a vacancy of O, with Si", "HSE06": 0.67, "HISS": 0.88, "r²SCAN": 0.73}, {"member": "25%: a vacancy of O, with Si₀.₇₅Ge₀.₂₅", "note": "In r²SCAN another route's end, with the products placed otherwise, lies 0.29 eV under this one's, so the barrier from there is that much higher.", "HSE06": 0.95, "HISS": 1.17, "r²SCAN": 1.04}, {"member": "50%: a vacancy of O, with Si₀.₅Ge₀.₅", "note": "In r²SCAN another route's end, with the products placed otherwise, lies 0.30 eV under this one's, so the barrier from there is that much higher.", "HSE06": 0.94, "HISS": 1.17, "r²SCAN": 1.04}], "agreement": {"margin": 0.05, "all methods": {"on_each_member's_sign": {"agree": 3, "disagree": 0}, "on_each_pair's_order": {"agree": 2, "disagree": 0, "too_close_to_tell": 1}}, "HISS against HSE06": {"on_each_member's_sign": {"agree": 3, "disagree": 0}, "on_each_pair's_order": {"agree": 2, "disagree": 0, "too_close_to_tell": 1}, "mean_difference": 0.22, "mean_absolute_difference_as_percent_of_the_mean_size": 25.8, "mean_absolute_difference_in_changes_between_members_as_percent_of_their_mean_size": 7.1}, "r²SCAN against HSE06": {"on_each_member's_sign": {"agree": 3, "disagree": 0}, "on_each_pair's_order": {"agree": 2, "disagree": 0, "too_close_to_tell": 1}, "mean_difference": 0.0833, "mean_absolute_difference_as_percent_of_the_mean_size": 9.8, "mean_absolute_difference_in_changes_between_members_as_percent_of_their_mean_size": 14.3}}}]}